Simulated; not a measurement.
{"formula": "Sc6Cu5", "space_group": "Immm", "property": "relaxed structure and formation energy", "method": {"name": "r²SCAN", "program": "dft", "known_error": "On alloys and other crystals with few anions or none in our tests, it missed measured formation enthalpies by 0.05 eV per atom and volumes by 1.5% on average. Its competing phases and elements may have used any of our builds. Put on one zero, their energies agreed within 0.13 meV per atom in nine of ten, but about one magnetic run in fifty ended in another state."}, "notes": ["A learned potential took the relaxation's first steps, and DFT finished it. No distortion of lower symmetry was looked for, except any that an order of spins or orbitals brings, so the crystal may be unstable against one.", "The hull is built from a list of measured and predicted phases of these elements, in the same method. Most of those were relaxed by a learned potential and then loosely by DFT, which in a few left the potential's cell as it was.", "In our tests the cohesive energies of 22 transition metals missed by 0.4 eV per atom on average, and a compound carries its elements' errors in proportion.", "The states at the Fermi level are averaged over about 0.1 eV.", "A label such as Sc1 counts that element's sites, in the structure's order.", "The formation energy is relative to hcp Sc (ferromagnetic in r²SCAN, unlike the real metal; the moments lower that metal by about 40 meV per Sc atom) and fcc Cu.", "Our list of phases has no other structure of this formula, so none was compared."], "structure": {"cell": {"a": 4.515, "b": 6.481, "c": 13.6}, "sites": [["Sc", "4g", 0, 0.2514, 0], ["Sc", "8l", 0, 0.247, 0.3378], ["Cu", "2b", 0, 0.5, 0.5], ["Cu", "4i", 0, 0, 0.1727], ["Cu", "4j", 0.5, 0, 0.3211]], "relaxed_in": "r²SCAN", "before_relaxation": {"source": "a calculated one from the Alexandria database", "space_group": "Immm", "cell": {"a": 4.556, "b": 6.5, "c": 13.709}, "sites": [["Sc", "4g", 0, 0.252, 0], ["Sc", "8l", 0, 0.2469, 0.3378], ["Cu", "2b", 0, 0.5, 0.5], ["Cu", "4i", 0, 0, 0.171], ["Cu", "4j", 0.5, 0, 0.3227]]}}, "values": {"formation_energy_eV_per_atom": -0.186, "energy_above_hull_meV_per_atom": 66, "cohesive_energy_eV_per_atom": 4.15, "band_gap_eV": 0.0, "states_at_fermi_level_per_eV_per_atom": 0.66, "unenhanced_sommerfeld_coefficient_mJ_per_K2_per_mol_of_atoms": 1.55, "density_g_per_cm3": 4.9, "volume_Å3_per_atom": 18.09, "magnetic_order": "none", "dimensions_of_bonding": 3, "is_polar": false, "nearest_neighbours_Å": {"Sc–Cu": 2.71}, "neighbours": {"Sc1": "6 Cu (2 at 2.78, 2 at 2.86 and 2 at 2.92 Å) and 6 Sc (4 at 3.16, 1 at 3.22 and 1 at 3.26 Å)", "Sc2": "7 Cu at 2.71 to 2.79 Å and 6 Sc at 3.16 to 3.29 Å", "Cu1": "8 Sc (4 at 2.75 and 4 at 2.78 Å) and 4 Cu at 3.26 Å", "Cu2": "8 Sc (2 at 2.76, 4 at 2.79 and 2 at 2.86 Å) and 6 Cu (2 at 3.03, 2 at 3.24 and 2 at 3.26 Å)", "Cu3": "8 Sc (2 at 2.71, 4 at 2.78 and 2 at 2.92 Å) and 4 Cu (2 at 3.03 and 2 at 3.24 Å) [distorted anticuboctahedron]"}, "lowest_mixture_of_other_formulas": [{"formula": "ScCu", "space_group": "Pm-3m", "share_of_atoms": 0.727, "formation_energy_eV_per_atom": -0.27, "structure_is_from": "the Materials Project"}, {"formula": "Sc2Cu", "space_group": "Pnma", "share_of_atoms": 0.273, "formation_energy_eV_per_atom": -0.205, "structure_is_by_analogy": true}], "energy_above_that_mixture_meV_per_atom": 66}, "notes_on_the_results": {"notes": ["No lower state came from starting with parallel or opposed spins."]}, "run_times": {"relaxation_and_ground_state": ["The learned potential PET-MAD, first guess at the structure, which DFT may not use (11 atoms): 12 s on 4 vCPUs (AMD EPYC).", "r²SCAN single point, 9 runs (11 atoms): from 19 s (160 k-points, light settings) to 56 s (480 k-points) on 4 vCPUs (Intel Xeon), summing to 5.4 min.", "r²SCAN single point, 2 runs (22 atoms, 80 k-points, spin-polarised, light settings): 31 to 34 s each on 16 vCPUs (Intel Xeon).", "r²SCAN relaxation (11 atoms, 192 k-points, 5 steps): 16 s on 16 vCPUs (Intel Xeon).", "r²SCAN single point with band energies (11 atoms, 240 k-points, bands at 193 k-points): 24 s on 16 vCPUs (Intel Xeon).", "Together these used 51 vCPU-minutes."]}}